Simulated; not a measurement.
{"fragment": "CH2C(O)O", "formula": "C2H2O2", "face": "Pt(111)", "about": "Part of a network of reactions for the thermal atomic layer deposition of Pt on itself. The slab was cut from the crystal at rev-vdW-DF2's lattice (a = 3.954 Å), and is 6.8 Å thick, with its lowest 50% of atoms held. In rev-vdW-DF2's tests of this slab with Cl, CO and an adatom, a finer k-mesh than the energies' moved an energy of adsorption by up to 0.02 eV (1.5%), a wider cell (where the site was the same) by 0.03 eV (1.7%), and more held layers by 0.04 eV (2.7%), where the percentages are of those energies' mean size.", "method": "Plane-wave PAW DFT. rev-vdW-DF2 made the structures and vibrations, from starts that learned potentials proposed, and r²SCAN+rVV10, optB88-vdW and RPBE are single points on those structures. optB88-vdW is close kin to rev-vdW-DF2, so their agreement shows little, and RPBE has no dispersion, so it binds large fragments too weakly. A star marks what is adsorbed. Each fragment is alone in its cell on a clean face, where a film that grows is crowded and rough. Energies are electronic, with no zero-point energy unless they say so. The slab is Pt76, with its lowest 38 atoms held, in a cell of 1.29 nm² by 22.5 Å, with a dipole correction. Its k-mesh is 2×2 shifted for structures and 3×3 shifted for energies, which are extrapolated from a Gaussian smearing of 0.2 eV. Each energy had a search for lower electronic states. rev-vdW-DF2's also tested for a magnet, and the other methods have spin only where it found one. Free molecules and solids were relaxed in rev-vdW-DF2 too, in cells and meshes of their own, and each method has one cutoff for them and the slab. Atoms count as bonded within 1.22 times the sum of their covalent radii plus 0.1 Å, and hollows of different stacking aren't told apart. Wavenumbers are with the slab held still, so by the reduced mass the stretch of a bond to one of its atoms is too low, by up to about half where that atom is much the lighter.", "search": "The learned potential PET-MAD relaxed 112 starts, which were made by docking it at random sites. It then tried 64 changes to the lowest. Another learned potential relaxed 144 more starts. DFT relaxed 3 of the proposed structures.", "known_errors": ["Against 9 binding energies of H, O and small molecules on Ru, Rh and Ir, derived from measurements, the mean absolute error was 0.33 eV (29% of the mean size) in rev-vdW-DF2, 0.49 (43%) in r²SCAN+rVV10, 0.33 (29%) in optB88-vdW and 0.29 (25%) in RPBE. In rev-vdW-DF2, all of them were too strong. RPBE's error is mostly that of NH₃ and two alkanes, which it binds too weakly or not at all. In rev-vdW-DF2, 7 differences between them of over 0.2 eV (0.61 on average) were 25% off, and 100% had the right sign. So rev-vdW-DF2 missed our pass mark (0.2 eV and 25%, with differences under 50% off and 85% right in sign). Trends between faces are barely tested. No measured case had a halogen, a precursor or a large ligand, or was on Mo or a compound.", "A random 75 early fragments were searched again, about three times as hard and from another seed. In rev-vdW-DF2 that found a state over 0.1 eV lower (3% of a mean formation energy) in 6 of them, by at most 0.8 eV. The larger ones among them had had about 50 to 65 starts on PET-MAD, where later ones have 112."], "formation_energy_eV": {"reaction": "2 CH4(g) + 2 H2O(g) → CH2C(O)O* + 5 H2(g)", "rev-vdW-DF2": 3.04, "r²SCAN+rVV10": 3.05, "optB88-vdW": 2.96, "RPBE": 4.44, "range": "1.48 eV, 44% of their mean size (0.09 eV without RPBE)", "signs": "agree"}, "in_rev-vdW-DF2": {"bonded": "C to 1 Pt; O to 1 Pt (×2)", "bonds_to_the_slab_Å": {"C1–Pt(s)": [2.12], "O5–Pt(s)": [2.1], "O6–Pt(s)": [2.1]}, "own_bonds_Å": {"C1–H2": 1.09, "C1–H3": 1.09, "C1–C4": 1.47, "C4–O5": 1.3, "C4–O6": 1.3}, "bader_charge_e": -0.56, "bader_charges_e": {"C1": -0.06, "H2": 0.06, "H3": 0.06, "C4": 1.42, "O5": -1.02, "O6": -1.03}, "work_function_eV": {"clean": 5.95, "with_it": 5.86}, "d_band_centre_of_the_bonded_atoms_when_clean_eV": -2.18, "largest_move_of_a_slab_atom_Å": 0.14, "wavenumbers_cm-1": "94 103 135 311 322 421 435 581 685 781 902 994 1011 1233 1281 1407 3004 3089", "poses_and_their_eV_above_it_on_the_structures_mesh": [["C to 1 Pt; O to 1 Pt (×2)", 0.0], ["C to 1 Pt; O to 1 Pt", 0.07]], "structure_Å": "C1 0.00 0.00 2.23; H2 -1.00 -0.20 2.63; H3 0.48 0.90 2.63; C4 0.88 -1.18 2.15; O5 0.34 -2.36 2.09; O6 2.16 -1.01 2.09; Pt(s) -0.13 0.17 0.12; Pt(s) 0.21 -2.76 0.03; Pt(s) 2.58 -1.00 0.02"}, "run_times": ["a search for a fragment's poses with the learned potential PET-MAD (82 atoms): 692 s on 16 vCPUs (Intel Xeon).", "relaxations with a learned potential, and not DFT (82 atoms): 17 s on one shared H100.", "rev-vdW-DF2 relaxation of a slab, 4 runs (76 to 82 atoms): 85 to 185 s each on 16 vCPUs (AMD EPYC, Intel Xeon).", "rev-vdW-DF2 single point on a slab, with a search for lower electronic states, 3 runs (76 to 82 atoms): 46 to 1,419 s each on 16 vCPUs (AMD EPYC, Intel Xeon).", "r²SCAN+rVV10 single point on a slab, with a search for lower electronic states, 2 runs (76 to 82 atoms): 208 to 257 s each on 16 vCPUs (AMD EPYC).", "optB88-vdW single point on a slab, with a search for lower electronic states, 2 runs (76 to 82 atoms): 71 to 110 s each on 16 vCPUs (AMD EPYC).", "RPBE single point on a slab, with a search for lower electronic states, 2 runs (76 to 82 atoms): 70 to 78 s each on 16 vCPUs (AMD EPYC).", "rev-vdW-DF2 force constants of an adsorbate by finite differences in the DFT code (82 atoms): 1,405 s on 16 vCPUs (Intel Xeon)."]}